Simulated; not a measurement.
{"formula": "V2P5O16", "space_group": "P2/c", "property": "Bader charges", "method": {"name": "r²SCAN+U (U = 1 eV on V), with Bader's analysis of the density", "program": "our DFT code", "known_error": "In our tests on over 100 crystals, our DFT code's and VASP's mean charges of an element differed by 0.01 e in the median, and by about 0.3 e at most, in perchlorates, where our DFT code's match a calculation with all the electrons."}, "notes": ["Sites are numbered by element in the order of the structure's list, and are given only where an element's atoms differ by 0.05 e or more.", "A Bader charge is not an oxidation state: in a salt it's usually smaller, and in an alloy it also counts how the atoms share the space.", "Our own script averages the atoms' charges, and gives any maximum of the density on a bond between two like atoms of a non-metal or metalloid to those atoms.", "Electrons between the atoms, as in an electride, count as an atom's unless the density has a maximum there.", "The remaining notes are on the crystal's structure and ground state.", "r²SCAN+U can choose the wrong magnetic order, or give one to a crystal that really has none."], "caution": "The crystal's structure or ground state is in some doubt; see the notes after the results.", "structure": {"cell": {"a": 5.04, "b": 6.721, "c": 18.832, "beta": 89.97}, "sites": [["V", "4g", 0.2464, 0.1802, 0.4063], ["P", "2e", 0, 0.2664, 0.25], ["P", "4g", 0.2471, 0.1251, 0.5765], ["P", "4g", 0.2604, 0.4622, 0.1304], ["O", "4g", 0.0349, 0.0439, 0.9263], ["O", "4g", 0.0643, 0.3619, 0.0831], ["O", "4g", 0.1518, 0.1512, 0.3039], ["O", "4g", 0.2005, 0.4151, 0.212], ["O", "4g", 0.2232, 0.3066, 0.6321], ["O", "4g", 0.3379, 0.2109, 0.5066], ["O", "4g", 0.4379, 0.0173, 0.1114], ["O", "4g", 0.452, 0.4174, 0.383]], "relaxed_in": "r²SCAN+U (U = 1 eV on V)", "starting_structure": "a calculated one from the Materials Project"}, "values": {"mean_charges_e": {"V": 2.24, "P": 3.9, "O": -1.5}, "charges_of_unlike_sites_e": {"O1": -1.43, "O2": -1.48, "O3": -1.48, "O4": -1.59, "O5": -1.59, "O6": -1.48, "O7": -1.47, "O8": -1.46}, "mean_basin_volumes_Å3": {"V": 7.2, "P": 2.8, "O": 16.0}}, "ground_state": {"method": "r²SCAN+U", "program": "our DFT code", "energy_above_hull_meV_per_atom": 3, "magnetic_order": "ferromagnetic", "kind_of_order_is_decided_in_this_method": false}, "notes_on_the_results": {"notes": ["The basins leave out 11% of the cell, where the density is under 0.001 electrons per bohr³.", "The remaining notes are on the crystal's structure and ground state.", "The magnetic order is undecided, since the lowest states are too close to rank with confidence.", "The ground state's Fermi level lies about 0.9 eV above a gap of about 1.2 eV, with 6 electrons between them for every 46 atoms, and about 0.2 eV below a gap of about 0.7 eV, with 2 holes between them for every 46 atoms.", "The crystal comes out as a metal with its U, which suits insulators: a U favours moments, and an order of charges or orbitals that would open a gap can be missed."]}, "run_times": {"this_property": ["Our DFT code, r²SCAN+U single point with Bader charges (46 atoms, 144 k-points, spin-polarised): 4.4 min on 16 vCPUs (AMD EPYC)."]}}